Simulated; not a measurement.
{"series": "Loss of Cl from MoClₙ(OiPr)₅₋ₙ as a radical, in the gas", "what_changes": "the number of Cl ligands, n", "about": "These values are gathered from the members' own records, and the series may have further members that aren't given here. A pair of members is compared in the methods that have both. The methods disagree on it if two put it in opposite orders, each by more than any stated margin, and it's otherwise too close to tell if one is within that margin. Signs are counted likewise. A percentage is null where the mean size is within the margin. Agreement between methods doesn't show that they're right.", "quantities": [{"quantity": "the reaction's enthalpy at 298 K, in kJ/mol", "methods_and_checks": ["Single points, in Gaussian bases, on PBE0-D3(BJ) structures, with shared vibrational and spin–orbit terms. CCSD(T) is in a triple-zeta basis, with MP2's correction to quadruple zeta. A member may never have been made. The check that follows covers only the members that are marked as within it. On 30 measured transition metals' bond enthalpies (nearly all to F, Cl or methyl, and none of them to Zr or Hf), ωB97M-V is off by a mean of 18 kJ/mol (4.8%), and passes the marks that were set beforehand."], "members": [{"member": "MoCl(OiPr)4", "note": "It's within the check. The methods disagree on the spin of Mo(OiPr)4: the singlet is lower in ωB97M(2). Every value is for the triplet.", "ωB97M-V": 323.8, "PBE0-D3(BJ)": 332.7, "r²SCAN-D4": 357.7, "ωB97M(2)": 345.0}, {"member": "MoCl2(OiPr)3", "note": "It's within the check.", "ωB97M-V": 276.3, "PBE0-D3(BJ)": 290.3, "r²SCAN-D4": 315.0, "ωB97M(2)": 297.7}, {"member": "MoCl3(OiPr)2", "note": "It's within the check.", "ωB97M-V": 260.4, "PBE0-D3(BJ)": 274.9, "r²SCAN-D4": 298.6, "ωB97M(2)": 282.1, "CCSD(T)": 270.1}, {"member": "MoCl4(OiPr)", "note": "It's within the check.", "ωB97M-V": 224.5, "PBE0-D3(BJ)": 237.3, "r²SCAN-D4": 259.3, "ωB97M(2)": 244.7, "CCSD(T)": 232.8}, {"member": "MoCl5", "note": "It's within the check.", "ωB97M-V": 165.0, "PBE0-D3(BJ)": 181.7, "r²SCAN-D4": 204.3, "ωB97M(2)": 185.4, "CCSD(T)": 174.6}], "agreement": {"margin": 4.0, "all methods": {"on_each_member's_sign": {"agree": 5, "disagree": 0}, "on_each_pair's_order": {"agree": 10, "disagree": 0}}, "PBE0-D3(BJ) against ωB97M-V": {"on_each_member's_sign": {"agree": 5, "disagree": 0}, "on_each_pair's_order": {"agree": 10, "disagree": 0}, "mean_difference": 13.4, "mean_absolute_difference_as_percent_of_the_mean_size": 5.4, "mean_absolute_difference_in_changes_between_members_as_percent_of_their_mean_size": 4.7}, "r²SCAN-D4 against ωB97M-V": {"on_each_member's_sign": {"agree": 5, "disagree": 0}, "on_each_pair's_order": {"agree": 10, "disagree": 0}, "mean_difference": 37.0, "mean_absolute_difference_as_percent_of_the_mean_size": 14.8, "mean_absolute_difference_in_changes_between_members_as_percent_of_their_mean_size": 4.0}, "ωB97M(2) against ωB97M-V": {"on_each_member's_sign": {"agree": 5, "disagree": 0}, "on_each_pair's_order": {"agree": 10, "disagree": 0}, "mean_difference": 21.0, "mean_absolute_difference_as_percent_of_the_mean_size": 8.4, "mean_absolute_difference_in_changes_between_members_as_percent_of_their_mean_size": 1.1}, "CCSD(T) against ωB97M-V": {"on_each_member's_sign": {"agree": 3, "disagree": 0}, "on_each_pair's_order": {"agree": 3, "disagree": 0}, "mean_difference": 9.2, "mean_absolute_difference_as_percent_of_the_mean_size": 4.2, "mean_absolute_difference_in_changes_between_members_as_percent_of_their_mean_size": 1.5}}}, {"quantity": "the length of the bond that breaks, in Å", "methods_and_checks": ["Relaxed in PBE0-D3(BJ), in the DFT code. On 33 measured gas-phase bond lengths, PBE0-D3(BJ) is off by a mean of 0.009 Å (0.5%), and passes the marks that were set beforehand."], "members": [{"member": "MoCl(OiPr)4", "PBE0-D3(BJ)": 2.397}, {"member": "MoCl2(OiPr)3", "PBE0-D3(BJ)": 2.404}, {"member": "MoCl3(OiPr)2", "PBE0-D3(BJ)": 2.376}, {"member": "MoCl4(OiPr)", "PBE0-D3(BJ)": 2.324}, {"member": "MoCl5", "PBE0-D3(BJ)": 2.291}]}]}